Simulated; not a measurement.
{"formula": "PbCrO4", "space_group": "P2_1/c", "property": "the gap's shift by zero-point motion and by warming, and its slope", "method": {"name": "the gap with temperature, starting from the crystal as relaxed in r²SCAN", "program": "VASP 6.6.1; our DFT code; the learned potential PET-OMAD; the learned potential PET-MAD", "settings": {"functional": "r2SCAN"}, "run_in": "r²SCAN", "in_general": "Second-order perturbation theory (Allen, Heine and Cardona, non-adiabatic) shifts the ground state's band edges by PBEsol's or r²SCAN's harmonic phonons, corrected for long polar waves. Thermal expansion comes from a learned potential, which relaxes the crystal itself, and its effect from the ground state's method. Anharmonicity, spin–orbit coupling and excitons are omitted. PBE's zero-point shifts mostly lie within 25% of measured ones (Miglio and others, 2020), and slopes are usually too gentle. A run that names no functional takes r²SCAN where the tool allows that for the crystal, and otherwise PBEsol. In our tests on 15 crystals, r²SCAN's zero-point shifts were 40% over measured ones at the median. PBEsol's shifts are ABINIT's or Quantum ESPRESSO 7.5's, with our own pseudopotentials. r²SCAN's are VASP's, from displaced supercells. Our scripts join the sums and work out α, the expansion, supercells' force constants and, outside ABINIT, the longest waves."}, "caution": "Some of these results are doubtful; see the notes after them.", "values": {"zero-point_shift_of_the_gap_with_r²SCAN's_phonons_in_meV": null, "shift_of_the_gap_at_300_K_from_the_static_crystal's_with_r²SCAN's_phonons_in_meV": null, "change_of_the_gap_with_temperature_near_300_K_with_r²SCAN's_phonons_in_meV/K": null, "change_of_the_gap_with_temperature_near_300_K_at_a_fixed_lattice_with_r²SCAN's_phonons_in_meV/K": null, "zero-point_shift_of_the_gap_at_a_fixed_lattice_with_r²SCAN's_phonons_in_meV": null, "shift_of_the_gap_at_300_K_at_a_fixed_lattice_with_r²SCAN's_phonons_in_meV": null, "band_gap_at_300_K_with_r²SCAN's_phonons_in_eV": null, "Fröhlich_coupling_α_of_the_more_strongly_coupled_carrier_with_r²SCAN's_phonons": null}, "structure": {"cell": {"a": 6.805, "b": 7.437, "c": 8.741, "beta": 127.18}, "sites": [["Pb", "4e", 0.1803, 0.1406, 0.2825], ["Cr", "4e", 0.3206, 0.6649, 0.2013], ["O", "4e", 0.1437, 0.6556, 0.6267], ["O", "4e", 0.1936, 0.509, 0.2486], ["O", "4e", 0.3472, 0.5995, 0.0333], ["O", "4e", 0.3983, 0.2113, 0.1125]], "relaxed_in": "r²SCAN", "starting_structure": "a measured one from the Crystallography Open Database"}, "notes_on_the_results": {"notes": ["The gap with temperature, by the non-adiabatic theory of Allen, Heine and Cardona in VASP, with r²SCAN's electrons and harmonic phonons in the ground state's own cell: not settled. In r²SCAN a phonon branch is imaginary or nearly so between the wave vectors that were calculated. Either the crystal is close to a distortion or the interpolation fails, and harmonic averages can't be trusted. What was calculated follows, but may be far off, and counts as no value. Between the ground state's band edges this calculation has a gap of 2.03 eV.", "At a fixed lattice, zero-point motion moves the valence edge (at a point near k = (0.45, 0, −0.29)) by +185 meV and the conduction edge (at the zone-boundary point k = (0.5, 0, 0)) by −146, and so the gap by −330. At 300 K these are +333, −233 and −566 meV.", "For comparison, the long-range field of polar phonons alone would bind a hole by 127 meV (α = 4, with ⟨√m⟩² = 1.2 electron masses), and an electron by 128 meV (α = 4.1, with ⟨√m⟩² = 1.2 electron masses). That is Fröhlich's αħω, with ε∞ = 4.9, ε₀ = 24.1 and a mean polar phonon of 32 meV. The Born charges and ε∞ are by perturbation theory in our DFT code, with r²SCAN.", "The phonons' mean energy is 44 meV. The atoms' root mean square displacements along one axis at 0 and 300 K are, in pm: O 7.0 and 15.2; Cr 4.3 and 11.6; Pb 4.0 and 13.4.", "The crystal distorts, or has imaginary modes at rest or under a slight strain, in the learned potential PET-OMAD, which relaxes the structure in place of DFT. The thermal expansion is left out, since in the learned potential PET-MAD, which relaxes the structure in place of DFT, the crystal's phonons, averaged over its pulls and pushes, have an imaginary mode of 29i cm⁻¹. It may be unstable, or turn so under a slight strain, but a potential can also invent such a mode.", "Without the expansion there are no totals. At a fixed lattice, the gap changes by −1.086 meV/K near 300 K. None of these shifts is settled.", "The phonons were calculated in one supercell, of 96 atoms and with one wave vector for its electrons, and interpolated to a mesh of 12×10×12, with a correction for longer polar waves. Halving that mesh moves the shifts at 0 and 300 K by 24 and 9 meV, and the slope by 0.07 meV/K. The sum's broadening, of 20 meV, makes the polar phonons' part of the slope a tenth or two too steep. Some phonons come out imaginary or next to zero from the interpolation, and the imaginary ones are left out. Spin–orbit coupling is left out, which with Pb can change an edge and its shift.", "A second run, in a wider supercell, could outlast the 20 hours that a run is given here."]}, "run_times": {"this_calculation": ["Our DFT code, r²SCAN single point (24 atoms, 40 k-points): 15 s on 4 vCPUs (AMD EPYC).", "Our DFT code, r²SCAN DFPT permittivity and Born charges with their ground state (24 atoms, 40 k-points, 192-point k-mesh for the field's response in a reduced basis): 2.4 min on one H100 GPU.", "The learned potential PET-OMAD, relaxation, and quasi-harmonic phonons in supercells (24-atom unit cell): 2.1 min on 16 vCPUs (Intel Xeon).", "The learned potential PET-MAD, relaxation, and quasi-harmonic phonons in supercells (24-atom unit cell): 5.2 min on 16 vCPUs (AMD EPYC)."]}}